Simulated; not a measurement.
{"formula": "In7AlAs8", "space_group": "F-43m", "property": "point defect", "of": {"defect": "Al vacancy"}, "method": {"name": "HSE06 supercell at one k-point, with the atoms held where r²SCAN+rVV10 left them after a search in PBEsol, and corrected for its size", "program": "VASP 6.6.1, with our DFT code for the band gap and the permittivities, and pydefect 0.10.1 for the correction", "known_error": "This sort of defect wasn't checked systematically, but donors' levels deeper than 0.1 eV were 0.3 eV from measured ones on average, and anion vacancies' 0.5 eV."}, "notes": ["Charges from +1 to −3 were calculated, in a supercell of 64 atoms whose images lie 12.1 Å apart. There, at one mean-value k-point, away from Γ, VASP relaxed 16 defect structures with PBEsol, and then, with r²SCAN+rVV10, the best at each charge that the defect held. A relaxation stops, often at its first step in the second functional, once it is predicted to gain under 4 meV more in the first or 8 meV in the second, and that gain is counted. One that runs out of steps may have up to 50 meV left. The size correction (after Kumagai and Oba) uses a static permittivity of 13.7, from our DFT code's perturbation theory with r²SCAN. That functional gives this crystal a direct gap of only 0.43 eV, so the permittivity is a rough one, from a coarse k-mesh that avoids the points of high symmetry.", "At a charge of −1 or above, the vacancy's holes can bond the anions around it in many ways. So further starting structures brought those anions together, or moved one towards the empty site. The most promising new structures, if any, were also relaxed in r²SCAN+rVV10, and count where it finds them clearly lower. A still lower one isn't ruled out."], "caution": "Some of these results are doubtful; see the notes after them.", "structure": {"cell": {"a": 12.055}, "sites": [["In", "4a", 0, 0, 0], ["In", "24g", 0.0007, 0.25, 0.25], ["Al", "4b", 0.5, 0.5, 0.5], ["As", "16e", 0.3804, 0.3804, 0.3804], ["As", "16e", 0.875, 0.875, 0.875]], "relaxed_in": "r²SCAN+rVV10", "starting_structure": "an ordered model of a disordered alloy, made by putting other elements into a structure from the Materials Project or the Crystallography Open Database and relaxing it with the learned potential PET-OMat"}, "values": {"host_band_gap_eV": 0.69, "stable_charges": null, "transition_levels": [{"charges": "+1/-3", "above_valence_band_eV": null, "below_conduction_band_eV": null}]}, "ground_state": {"method": "r²SCAN+rVV10", "program": "our DFT code", "energy_above_hull_meV_per_atom": 8, "magnetic_order": "none"}, "notes_on_the_results": {"notes": ["VASP then ran HSE06 on four of the defect's structures and on the perfect cell, with the atoms held. Those are the states that were stable in r²SCAN or might become so, and the hybrid hasn't tested any other charge. The valence-band top is the perfect cell's highest level, moved by r²SCAN's step from its k-point to the true top, and the gap of 0.7 eV is HSE06's by our DFT code.", "As the Fermi level rises through the gap, the defect's charge seems to go from +1 to −3. (+1/−3) isn't settled: at a charge of −2, no state was found that holds its hole, but with a calculated band mass of 0.48 free-electron masses that would be bound too tightly for a hydrogen-like model. Whatever that state's energy, the charges −1 and −3 cross 0.46 eV above the valence-band top and 0.24 eV below the conduction-band bottom. The charge of +1 may not be stable at all, since the state at a charge of −2 may lie lower.", "Counting from the valence-band top, the study from r²SCAN+rVV10's energies, in the same gap, has (+1/−3) unsettled at 0.52 eV.", "At a charge of −3, its 4 nearest As (at first 2.50 Å away) move about 0.2 Å inwards. At a charge of +1, one As atom nearby moves 2.5 Å, into the empty site, and then has 3 As at 2.51 Å.", "These further numbers aren't settled. By HSE06's own states, at +1, 0, −1 and −3, (+1/−3) lies 0.06 eV below the conduction-band bottom.", "At a charge of +1 it has in effect become As on Al's site beside a vacancy of As. No barrier to that change was calculated, so a plain vacancy may persist, with other levels. Only the nearest neighbours are listed, so longer bonds may be left out.", "The remaining notes are on the crystal's structure and ground state.", "In r²SCAN+rVV10, a gap as narrow as this crystal's is often half the real one, or less."]}, "run_times": {"this_property": ["Our DFT code, r²SCAN single point, 2 runs (16 atoms): 6 s (3×3×3 k-mesh) and 12 s (5×5×5 k-mesh) on 4 vCPUs (AMD EPYC).", "Our DFT code, r²SCAN single point with band energies (16 atoms, 4×4×4 k-mesh, bands at 32 k-points): 15 s on 16 vCPUs (AMD EPYC).", "Our DFT code, r²SCAN single point with band energies, 2 runs (16 atoms, 4×4×4 k-mesh): 10 s (bands at 2 k-points) and 15 s (bands at 4 k-points) on 4 vCPUs (AMD EPYC).", "Our DFT code, HSE06 single point (16 atoms, 4×4×4 k-mesh): 91 s on 16 vCPUs (AMD EPYC).", "Our DFT code, r²SCAN DFPT permittivity and Born charges with their ground state (16 atoms, 3×3×3 k-mesh): 1.9 min on 16 vCPUs (AMD EPYC).", "Our DFT code, r²SCAN DFPT Γ-point phonons with their ground state (16 atoms, 3×3×3 k-mesh): 11 min on 16 vCPUs (AMD EPYC).", "pydefect, finite-size charge corrections, 20 runs: 2 to 3 s each on 4 vCPUs, summing to 49 s.", "Its runs, timed or not, include those on the perfect crystal, and the semilocal search for the defect's structures."]}}